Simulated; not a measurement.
{"series": "Ions by the loss of X from HfF2X, in the gas", "what_changes": "the ligand X", "about": "These values are gathered from the members' own records, and the series may have further members that aren't given here. A pair of members is compared in the methods that have both. The methods disagree on it if two put it in opposite orders, each by more than any stated margin, and it's otherwise too close to tell if one is within that margin. Signs are counted likewise. A percentage is null where the mean size is within the margin. Agreement between methods doesn't show that they're right.", "quantities": [{"quantity": "the threshold at 0 K of dissociative attachment, with the electron on what is lost, in eV", "methods_and_checks": ["A threshold is the least energy that an electron has to bring for the parts at rest, with no barrier or resonance calculated, and a negative one means that the step gives out energy. Single points in PySCF, in a triple-zeta basis with diffuse functions (quadruple zeta for CCSD(T)), on ωB97X-D3(BJ) structures, with a shared spin–orbit shift and, unless the value is vertical, zero-point energy. A member may never have been made. Each ion has the lowest form that any start reached. Other isomers weren't searched for, and may lie lower. Thresholds of attachment aren't checked against measurements."], "members": [{"member": "e⁻ + HfCpF2 → HfF2 + Cp⁻ (X = Cp)", "ωB97M-V": 2.46, "PBE0-D3(BJ)": 2.71, "r²SCAN-D4": 2.74, "B2GP-PLYP-D3(BJ)": 2.6, "CCSD(T)": 2.38}, {"member": "e⁻ + HfHF2 → HfF2 + H⁻ (X = H)", "ωB97M-V": 2.13, "PBE0-D3(BJ)": 2.46, "r²SCAN-D4": 2.45, "B2GP-PLYP-D3(BJ)": 2.38, "CCSD(T)": 2.08}, {"member": "e⁻ + HfMeF2 → HfF2 + CH3⁻ (X = Me)", "ωB97M-V": 2.89, "PBE0-D3(BJ)": 3.24, "r²SCAN-D4": 3.23, "B2GP-PLYP-D3(BJ)": 3.03, "CCSD(T)": 2.76}, {"member": "e⁻ + HfF3 → HfF2 + F⁻ (X = F)", "ωB97M-V": 3.24, "PBE0-D3(BJ)": 3.53, "r²SCAN-D4": 3.67, "B2GP-PLYP-D3(BJ)": 3.34, "CCSD(T)": 3.2}, {"member": "e⁻ + HfF2Cl → HfF2 + Cl⁻ (X = Cl)", "ωB97M-V": 1.41, "PBE0-D3(BJ)": 1.72, "r²SCAN-D4": 1.8, "B2GP-PLYP-D3(BJ)": 1.59, "CCSD(T)": 1.38}, {"member": "e⁻ + HfF2(NH2) → HfF2 + NH2⁻ (X = NH2, amido)", "ωB97M-V": 3.64, "PBE0-D3(BJ)": 3.98, "r²SCAN-D4": 4.02, "B2GP-PLYP-D3(BJ)": 3.77, "CCSD(T)": 3.52}, {"member": "e⁻ + HfF2(NMe2) → HfF2 + NMe2⁻ (X = NMe2, dimethylamido)", "ωB97M-V": 3.33, "PBE0-D3(BJ)": 3.63, "r²SCAN-D4": 3.64, "B2GP-PLYP-D3(BJ)": 3.55, "CCSD(T)": 3.31}, {"member": "e⁻ + HfF2(OH) → HfF2 + OH⁻ (X = OH, hydroxo)", "ωB97M-V": 3.72, "PBE0-D3(BJ)": 4.02, "r²SCAN-D4": 4.09, "B2GP-PLYP-D3(BJ)": 3.83, "CCSD(T)": 3.63}], "agreement": {"margin": 0.05, "all methods": {"on_each_member's_sign": {"agree": 8, "disagree": 0}, "on_each_pair's_order": {"agree": 26, "disagree": 0, "too_close_to_tell": 2}}, "PBE0-D3(BJ) against ωB97M-V": {"on_each_member's_sign": {"agree": 8, "disagree": 0}, "on_each_pair's_order": {"agree": 27, "disagree": 0, "too_close_to_tell": 1}, "mean_difference": 0.309, "mean_absolute_difference_as_percent_of_the_mean_size": 10.8, "mean_absolute_difference_in_changes_between_members_as_percent_of_their_mean_size": 3.9}, "r²SCAN-D4 against ωB97M-V": {"on_each_member's_sign": {"agree": 8, "disagree": 0}, "on_each_pair's_order": {"agree": 27, "disagree": 0, "too_close_to_tell": 1}, "mean_difference": 0.352, "mean_absolute_difference_as_percent_of_the_mean_size": 12.4, "mean_absolute_difference_in_changes_between_members_as_percent_of_their_mean_size": 6.2}, "B2GP-PLYP-D3(BJ) against ωB97M-V": {"on_each_member's_sign": {"agree": 8, "disagree": 0}, "on_each_pair's_order": {"agree": 28, "disagree": 0}, "mean_difference": 0.159, "mean_absolute_difference_as_percent_of_the_mean_size": 5.6, "mean_absolute_difference_in_changes_between_members_as_percent_of_their_mean_size": 6.6}, "CCSD(T) against ωB97M-V": {"on_each_member's_sign": {"agree": 8, "disagree": 0}, "on_each_pair's_order": {"agree": 28, "disagree": 0}, "mean_difference": -0.07, "mean_absolute_difference_as_percent_of_the_mean_size": 2.5, "mean_absolute_difference_in_changes_between_members_as_percent_of_their_mean_size": 5.2}}}, {"quantity": "the threshold at 0 K of dissociative ionisation, in eV", "methods_and_checks": ["A threshold is the least energy that an electron has to bring for the parts at rest, with no barrier or resonance calculated, and a negative one means that the step gives out energy. Single points in PySCF, in a triple-zeta basis with diffuse functions (quadruple zeta for CCSD(T)), on ωB97X-D3(BJ) structures, with a shared spin–orbit shift and, unless the value is vertical, zero-point energy. A member may never have been made. Each ion has the lowest form that any start reached. Other isomers weren't searched for, and may lie lower. The check that follows covers only the members that are marked as within it. On 16 measured thresholds of dissociative ionisation (of halomethanes, three hydrides and three carbonyls), ωB97M-V is off by a mean of 0.25 eV (2.1%), which passes the limit of 3% that was set beforehand, as do its trends."], "members": [{"member": "e⁻ + HfCpF2 → HfF2⁺ + Cp + 2 e⁻ (X = Cp)", "ωB97M-V": 12.03, "PBE0-D3(BJ)": 11.96, "r²SCAN-D4": 11.91, "B2GP-PLYP-D3(BJ)": 12.12, "CCSD(T)": 12.05}, {"member": "e⁻ + HfHF2 → HfF2⁺ + H + 2 e⁻ (X = H)", "ωB97M-V": 10.67, "PBE0-D3(BJ)": 10.56, "r²SCAN-D4": 10.62, "B2GP-PLYP-D3(BJ)": 10.57, "CCSD(T)": 10.66}, {"member": "e⁻ + HfMeF2 → HfF2⁺ + CH3 + 2 e⁻ (X = Me)", "ωB97M-V": 10.73, "PBE0-D3(BJ)": 10.68, "r²SCAN-D4": 10.59, "B2GP-PLYP-D3(BJ)": 10.66, "CCSD(T)": 10.67}, {"member": "e⁻ + HfF3 → HfF2⁺ + F + 2 e⁻ (X = F)", "ωB97M-V": 14.35, "PBE0-D3(BJ)": 14.27, "r²SCAN-D4": 14.44, "B2GP-PLYP-D3(BJ)": 14.38, "CCSD(T)": 14.41}, {"member": "e⁻ + HfF2Cl → HfF2⁺ + Cl + 2 e⁻ (X = Cl)", "ωB97M-V": 12.77, "PBE0-D3(BJ)": 12.76, "r²SCAN-D4": 12.85, "B2GP-PLYP-D3(BJ)": 12.78, "CCSD(T)": 12.77}, {"member": "e⁻ + HfF2(NH2) → HfF2⁺ + NH2 + 2 e⁻ (X = NH2, amido)", "ωB97M-V": 12.09, "PBE0-D3(BJ)": 12.05, "r²SCAN-D4": 12.03, "B2GP-PLYP-D3(BJ)": 12.1, "CCSD(T)": 12.1}, {"member": "e⁻ + HfF2(NMe2) → HfF2⁺ + NMe2 + 2 e⁻ (X = NMe2, dimethylamido)", "ωB97M-V": 11.58, "PBE0-D3(BJ)": 11.54, "r²SCAN-D4": 11.52, "B2GP-PLYP-D3(BJ)": 11.7, "CCSD(T)": 11.68}, {"member": "e⁻ + HfF2(OH) → HfF2⁺ + OH + 2 e⁻ (X = OH, hydroxo)", "ωB97M-V": 13.21, "PBE0-D3(BJ)": 13.12, "r²SCAN-D4": 13.19, "B2GP-PLYP-D3(BJ)": 13.25, "CCSD(T)": 13.27}], "agreement": {"margin": 0.05, "all methods": {"on_each_member's_sign": {"agree": 8, "disagree": 0}, "on_each_pair's_order": {"agree": 26, "disagree": 0, "too_close_to_tell": 2}}, "PBE0-D3(BJ) against ωB97M-V": {"on_each_member's_sign": {"agree": 8, "disagree": 0}, "on_each_pair's_order": {"agree": 28, "disagree": 0}, "mean_difference": -0.0613, "mean_absolute_difference_as_percent_of_the_mean_size": 0.5, "mean_absolute_difference_in_changes_between_members_as_percent_of_their_mean_size": 2.6}, "r²SCAN-D4 against ωB97M-V": {"on_each_member's_sign": {"agree": 8, "disagree": 0}, "on_each_pair's_order": {"agree": 27, "disagree": 0, "too_close_to_tell": 1}, "mean_difference": -0.035, "mean_absolute_difference_as_percent_of_the_mean_size": 0.6, "mean_absolute_difference_in_changes_between_members_as_percent_of_their_mean_size": 6.6}, "B2GP-PLYP-D3(BJ) against ωB97M-V": {"on_each_member's_sign": {"agree": 8, "disagree": 0}, "on_each_pair's_order": {"agree": 27, "disagree": 0, "too_close_to_tell": 1}, "mean_difference": 0.0162, "mean_absolute_difference_as_percent_of_the_mean_size": 0.5, "mean_absolute_difference_in_changes_between_members_as_percent_of_their_mean_size": 5.9}, "CCSD(T) against ωB97M-V": {"on_each_member's_sign": {"agree": 8, "disagree": 0}, "on_each_pair's_order": {"agree": 26, "disagree": 0, "too_close_to_tell": 2}, "mean_difference": 0.0225, "mean_absolute_difference_as_percent_of_the_mean_size": 0.3, "mean_absolute_difference_in_changes_between_members_as_percent_of_their_mean_size": 4.0}}}, {"quantity": "the threshold at 0 K of dissociative attachment, with the electron on what remains, in eV", "methods_and_checks": ["A threshold is the least energy that an electron has to bring for the parts at rest, with no barrier or resonance calculated, and a negative one means that the step gives out energy. Single points in PySCF, in a triple-zeta basis with diffuse functions (quadruple zeta for CCSD(T)), on ωB97X-D3(BJ) structures, with a shared spin–orbit shift and, unless the value is vertical, zero-point energy. A member may never have been made. Each ion has the lowest form that any start reached. Other isomers weren't searched for, and may lie lower. Thresholds of attachment aren't checked against measurements."], "members": [{"member": "e⁻ + HfCpF2 → HfF2⁻ + Cp (X = Cp)", "ωB97M-V": 3.45, "PBE0-D3(BJ)": 3.53, "r²SCAN-D4": 3.57, "B2GP-PLYP-D3(BJ)": 3.61, "CCSD(T)": 3.42}, {"member": "e⁻ + HfHF2 → HfF2⁻ + H (X = H)", "ωB97M-V": 2.1, "PBE0-D3(BJ)": 2.13, "r²SCAN-D4": 2.28, "B2GP-PLYP-D3(BJ)": 2.06, "CCSD(T)": 2.03}, {"member": "e⁻ + HfMeF2 → HfF2⁻ + CH3 (X = Me)", "ωB97M-V": 2.15, "PBE0-D3(BJ)": 2.25, "r²SCAN-D4": 2.25, "B2GP-PLYP-D3(BJ)": 2.15, "CCSD(T)": 2.04}, {"member": "e⁻ + HfF3 → HfF2⁻ + F (X = F)", "ωB97M-V": 5.78, "PBE0-D3(BJ)": 5.84, "r²SCAN-D4": 6.1, "B2GP-PLYP-D3(BJ)": 5.86, "CCSD(T)": 5.78}, {"member": "e⁻ + HfF2Cl → HfF2⁻ + Cl (X = Cl)", "ωB97M-V": 4.2, "PBE0-D3(BJ)": 4.32, "r²SCAN-D4": 4.52, "B2GP-PLYP-D3(BJ)": 4.27, "CCSD(T)": 4.14}, {"member": "e⁻ + HfF2(NH2) → HfF2⁻ + NH2 (X = NH2, amido)", "ωB97M-V": 3.52, "PBE0-D3(BJ)": 3.61, "r²SCAN-D4": 3.7, "B2GP-PLYP-D3(BJ)": 3.59, "CCSD(T)": 3.47}, {"member": "e⁻ + HfF2(NMe2) → HfF2⁻ + NMe2 (X = NMe2, dimethylamido)", "ωB97M-V": 3.0, "PBE0-D3(BJ)": 3.11, "r²SCAN-D4": 3.18, "B2GP-PLYP-D3(BJ)": 3.19, "CCSD(T)": 3.05}, {"member": "e⁻ + HfF2(OH) → HfF2⁻ + OH (X = OH, hydroxo)", "ωB97M-V": 4.63, "PBE0-D3(BJ)": 4.68, "r²SCAN-D4": 4.85, "B2GP-PLYP-D3(BJ)": 4.74, "CCSD(T)": 4.64}], "agreement": {"margin": 0.05, "all methods": {"on_each_member's_sign": {"agree": 8, "disagree": 0}, "on_each_pair's_order": {"agree": 26, "disagree": 0, "too_close_to_tell": 2}}, "PBE0-D3(BJ) against ωB97M-V": {"on_each_member's_sign": {"agree": 8, "disagree": 0}, "on_each_pair's_order": {"agree": 27, "disagree": 0, "too_close_to_tell": 1}, "mean_difference": 0.08, "mean_absolute_difference_as_percent_of_the_mean_size": 2.2, "mean_absolute_difference_in_changes_between_members_as_percent_of_their_mean_size": 2.5}, "r²SCAN-D4 against ωB97M-V": {"on_each_member's_sign": {"agree": 8, "disagree": 0}, "on_each_pair's_order": {"agree": 27, "disagree": 0, "too_close_to_tell": 1}, "mean_difference": 0.202, "mean_absolute_difference_as_percent_of_the_mean_size": 5.6, "mean_absolute_difference_in_changes_between_members_as_percent_of_their_mean_size": 6.4}, "B2GP-PLYP-D3(BJ) against ωB97M-V": {"on_each_member's_sign": {"agree": 8, "disagree": 0}, "on_each_pair's_order": {"agree": 26, "disagree": 0, "too_close_to_tell": 2}, "mean_difference": 0.08, "mean_absolute_difference_as_percent_of_the_mean_size": 2.5, "mean_absolute_difference_in_changes_between_members_as_percent_of_their_mean_size": 6.1}, "CCSD(T) against ωB97M-V": {"on_each_member's_sign": {"agree": 8, "disagree": 0}, "on_each_pair's_order": {"agree": 26, "disagree": 0, "too_close_to_tell": 2}, "mean_difference": -0.0325, "mean_absolute_difference_as_percent_of_the_mean_size": 1.3, "mean_absolute_difference_in_changes_between_members_as_percent_of_their_mean_size": 4.1}}}]}